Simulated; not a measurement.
{"formula": "Cs4TlI5", "space_group": "I4", "property": "spin–orbit splittings at the band edges", "method": {"name": "r²SCAN with spin–orbit coupling", "program": "dft", "known_error": "In our tests on 11 semiconductors with no atom heavier than tellurium, r²SCAN's split-off energies were typically 5% under the measured ones (in Carrier and Wei, arXiv:cond-mat/0403409), while its gaps are usually too narrow, and its spin splittings have had only one test against measurement (Sakano et al., arXiv:1205.3005)."}, "notes": ["The bands, and so the gap, were made self-consistent with spin–orbit coupling, with no atom moved.", "Coordinates of k are in the reciprocal axes of the conventional cell.", "The remaining notes are on the crystal's structure and ground state.", "Without spin–orbit coupling, the gap in r²SCAN+rVV10 of a halide of Tl or Pb is typically about 10% too narrow.", "With spin–orbit coupling a gap in r²SCAN+rVV10 is usually too narrow, so it needn't be nearer the real one than the gap without."], "values": {"r²SCAN_gap_without_the_coupling_eV": 3.91, "r²SCAN_gap_with_the_coupling_eV": 3.44, "valence_top_at": "near k = (0.5, 0.33, 0.5)", "conduction_bottom_at": "near k = (0.5, 0.33, 0.5)", "valence_spin_splitting_meV": 2, "conduction_spin_splitting_meV": 3, "conduction_spin_splitting_coefficient_α_eV_Å": "under 0.05"}, "structure": {"cell": {"a": 11.886, "c": 7.568}, "sites": [["Cs", "8c", 0.0941, 0.3003, 0], ["Tl", "2a", 0, 0, 0.4955], ["I", "2a", 0, 0, 0.0388], ["I", "8c", 0.0958, 0.2834, 0.5001]], "relaxed_in": "r²SCAN+rVV10", "starting_structure": "a calculated one from the Alexandria database"}, "ground_state": {"method": "r²SCAN+rVV10", "program": "dft", "energy_above_hull_meV_per_atom": 49, "magnetic_order": "none"}, "notes_on_the_results": {"notes": ["Without the coupling, neither edge is a threefold level that lies clear of the other bands, so no split-off energy is given.", "Spins at the valence edge: the band's two branches lie 1.5 meV apart. The edge lies 0.176 Å⁻¹ from the zone-boundary point k = (0.5, 0, 0.5), where time reversal makes them meet, and 5.3 meV higher than the band there. That is more than the splitting, so the edge has been moved by something else, and no linear coefficient describes it.", "Spins at the conduction edge: the band's two branches lie 2.6 meV apart. The edge lies 0.197 Å⁻¹ from the zone-boundary point k = (0.5, 0, 0.5), where time reversal makes them meet, and 2.2 meV lower than the band there. Near that point they have no splitting that is linear in k, or one with a coefficient under 0.05 eV Å. The fit gives about 0.026, which is too small to be resolved here."]}, "run_times": {"this_property": ["r²SCAN single point, 2 runs (10 atoms): 14 s (3×3×3 k-mesh) and 31 s (96 k-points) on 4 vCPUs (Intel Xeon).", "r²SCAN single point with band energies (10 atoms, 3×3×3 k-mesh, bands at 26 k-points): 39 s on 4 vCPUs (Intel Xeon).", "r²SCAN single point with band energies (10 atoms, 3×3×3 k-mesh, bands at 46 k-points): 11 s on 16 vCPUs (AMD EPYC).", "r²SCAN+SOC single point with band energies (10 atoms, 3×3×3 k-mesh, with a search for the band edges over many further k-points): 35 s on 16 vCPUs (AMD EPYC).", "Together these used 18 vCPU-minutes."]}}